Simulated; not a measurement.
{"formula": "V7O13", "space_group": "P-1", "property": "surface energy and work function", "of": {"face": "(1 1 0)", "terminations": ["O (out of VO3), with V2O2 (out of V3O4) at 0.78 Å and VO3 at 1.52 Å beneath it as cut", "VO2 (out of V3O4), with VO2 (out of VO3) at 0.72 Å, VO at 1.00 Å, O at 1.22 Å, VO2 at 1.50 Å, V at 1.71 Å, 2 O at 1.89 Å, O at 2.23 Å and O at 2.32 Å beneath it as cut"]}, "method": {"name": "r²SCAN on a slab", "program": "dft", "known_error": "In our r²SCAN tests on four faces of Fe and Ni, work functions were 0.25 to 1.0 eV too low, and Fe's mean surface energy matched measurement; other magnets' are untested."}, "notes": ["The slab was started in the crystal's magnetic order, and no other was tried at the face.", "The surface stress is rough: in our test on one face of a metal, it went from 0.8 to 1.9 N/m with the mesh and the thickness.", "The moments are sizes, for each element's outermost atoms, however deep those lie. Each is within a sphere whose radius is about 0.4 of its atom's shortest bond, so a change in that bond at the face changes the value by that alone.", "The cut isn't flat, but goes round some atoms.", "The cut breaks 19.7 V–O (1.91 to 2.13 Å) bonds per nm², for the two new faces together.", "The slab's two sides differ, so its energy and stress are their means, and any pair of numbers is in the order of the terminations.", "The slab's atoms weren't shaken in DFT, so any distortion that orders the orbitals at the face may have been missed. In our tests with a U on six faces whose ions have a choice of orbitals, shaking lowered two surface energies, by 12 and 23%.", "The slab is bare and stoichiometric. A learned potential (PET-OMat) chose its cut and starting positions, from which r²SCAN relaxed it, with its middle held. A reconstruction may have been missed, and no other thickness was tried.", "The remaining notes are on the crystal's structure and ground state.", "Without a U, r²SCAN can turn an insulating oxide or halide with moments into a metal.", "r²SCAN can give a metal moments that are too large, or that the real one lacks, and can choose the wrong order."], "caution": "Some of these results are doubtful; see the notes after them.", "values": {"mean_surface_energy_J_per_m2": 0.97, "work_function_eV": [5.46, 5.29], "mean_tensile_surface_stress_averaged_over_directions_N_per_m": -1.0, "outer_atoms_move_out_from_slab_middle_A": [{"O": 0.0}, {"O": {"least": -0.04, "greatest": 0.07}, "V": -1.32}], "moment_within_spheres_of_topmost_atoms_μB": [{"V": {"least": 0.15, "greatest": 0.55}}, {"V": 0.59}], "their_moment_within_spheres_in_the_crystal_μB": [{"V": 0.96}, {"V": 0.85}]}, "structure": {"cell": {"a": 5.431, "b": 6.991, "c": 11.125, "alpha": 84.04, "beta": 89, "gamma": 70.88}, "sites": [["V", "1a", 0, 0, 0], ["V", "1c", 0, 0.5, 0], ["V", "2i", 0.2034, 0.2858, 0.5579], ["V", "2i", 0.2068, 0.7858, 0.5537], ["V", "2i", 0.2133, 0.9847, 0.2928], ["V", "2i", 0.2218, 0.4755, 0.289], ["V", "2i", 0.3879, 0.2644, 0.8582], ["V", "2i", 0.3883, 0.7652, 0.8515], ["O", "2i", 0.0273, 0.4269, 0.8309], ["O", "2i", 0.0509, 0.5708, 0.5928], ["O", "2i", 0.1077, 0.7311, 0.9504], ["O", "2i", 0.1295, 0.7345, 0.3763], ["O", "2i", 0.1498, 0.864, 0.7088], ["O", "2i", 0.198, 0.0507, 0.4733], ["O", "2i", 0.2477, 0.9022, 0.1385], ["O", "2i", 0.2789, 0.0327, 0.8993], ["O", "2i", 0.3221, 0.2049, 0.2492], ["O", "2i", 0.3688, 0.3298, 0.0142], ["O", "2i", 0.4184, 0.1913, 0.6799], ["O", "2i", 0.4569, 0.336, 0.443], ["O", "2i", 0.4967, 0.4924, 0.7964]], "relaxed_in": "r²SCAN", "starting_structure": "a calculated one from the Materials Project", "slab": {"atoms": 120, "thickness_A": 14.7, "surface_cell": {"a": 7.31, "b": 11.12, "gamma": 85.0}}}, "ground_state": {"method": "r²SCAN", "program": "dft", "energy_above_hull_meV_per_atom": 1, "magnetic_order": "ferromagnetic"}, "notes_on_the_results": {"notes": ["Relaxing moves V atoms by up to 1.6 Å, so the values are of a face that has rearranged, and may no longer end as it was cut.", "In r²SCAN+U (U = 1 eV on V) the crystal is a metal. Here it's relaxed and cut without the U, which our slabs keep only for closed shells, or for magnets with a clear gap. The slab's d or f electrons may still have settled in other orbitals than the crystal's, which isn't checked directly."]}, "run_times": {"this_property": ["The learned potential PET-OMat, first guess at the structure, which DFT may not use (40 atoms): 10 s on 4 vCPUs (Intel Xeon).", "The learned potential PET-OMat, screening and relaxations of candidate slabs, 5 runs: from 11 s (at most 96 atoms) to 7.6 min (at most 165 atoms, 9 faces) on 16 vCPUs (Intel Xeon), summing to 21 min.", "r²SCAN relaxation in a fixed cell, 2 runs (160 atoms, 12 k-points, spin-polarised, cell with vacuum): 3.1 h (12 steps) and 3.2 h (16 steps) on 32 vCPUs (AMD EPYC).", "r²SCAN relaxation in a fixed cell, 4 runs (spin-polarised, cell with vacuum): from 19 min (40 atoms, 42 k-points, 16 steps) to 8.4 h (120 atoms, 20 k-points, 13 steps) on 16 vCPUs (AMD EPYC), summing to 13 h.", "r²SCAN single point, 6 runs (spin-polarised): from 6.0 min (40 atoms, 560 k-points) to 2.0 h (160 atoms, 24 k-points, cell with vacuum) on 32 vCPUs (AMD EPYC), summing to 5.0 h.", "r²SCAN single point, 4 runs (spin-polarised): from 3.7 min (40 atoms, 80 k-points, cell with vacuum) to 40 min (80 atoms, 40 k-points, cell with vacuum) on 16 vCPUs (AMD EPYC), summing to 72 min.", "Together these used 585 vCPU-hours.", "These runs were for 6 cuts of its faces together."]}}